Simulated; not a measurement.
{"material": "amorphous Sc₀.₇B₀.₃O₀.₉₁N₀.₃₉ on GaN", "family": "amorphous insulators on GaN and silicon carbide", "design": {"channel": "GaN", "host": "Sc", "guest": "B", "share": 0.3, "nitrogen": 0.3}, "what": "one periodic stack of amorphous Sc₀.₇B₀.₃O₀.₉₁N₀.₃₉ and GaN(0001), with two interfaces", "formula": "Ga120Sc37B16H18N143O54", "method": "Quenched from the melt with the learned potential PET-MAD, and partly relaxed in r²SCAN with the channel's inner planes held. The barriers use this stack's line-up, HSE06 edges for the channel, and dielectric-dependent PBE0 edges for the vibrating glass. The channel is two mirrored halves, whose backs are capped with hydrogen and face each other across a gap.", "check_against_measurements": {"summary": "Barriers for holes were compared with 18 photoemission values from three groups, mostly of simple oxides on GaN. A change of insulator within one group's values was 0.63 eV off, against 1.03 eV for predicting no change, but among the metal oxides alone it was hardly better than predicting no change. Barriers for electrons failed the same check (1.6 eV off, no better than no change), and oxynitrides, the interface's own dipole and the other properties are unchecked.", "properties": {"barrier for holes": {"bar": "missed, with an error in a change of 0.63 eV, where 0.5 was allowed and predicting no change gives 1.03", "least_change_taken_as_resolved": "0.65 eV"}}, "failed": {"barrier for electrons": "an error in a change of 1.63 eV, against a bar of 0.50 and 1.60 for predicting no change"}}, "known_limit": "Against 12 measured cases on GaN and SiC, ten of this method's conduction edges were within about 0.8 eV, as often high as low. MgO's was about 3 eV too low, and that of an oxide of Al and Ti 1.5 eV too high. So a change in the barrier for electrons between insulators was no better than predicting none.", "caveats": ["By our own rule, a cell is partly crystallised if its cations' strongest Bragg peak is over half a perfect crystal's. Glassy ones have 0.15 to 0.4 of it, and some lie between.", "The hybrid's gaps of these glasses can miss those of real films by about 2 eV either way. Silica's is 9.9 eV against a measured 8.9 (Afanas'ev and Stesmans, 2000), and MgO's barriers on GaN are 2.3 eV for holes and 0.1 for electrons, against a measured 1.2 and 2.8 (Supardan and colleagues, 2019)."], "quench_ps": 13.8, "partly_crystallised": false, "strongest_bragg_peak_of_the_cations": 0.279, "barriers_ev": {"electrons": 2.21, "holes": -0.448}, "r2scan_gap_at_one_k_point_ev": 0.506, "largest_force_left_ev_angstrom": 0.062, "structure_from_learned_potential": {"lattice_angstrom": [[9.567, 5.524, 0.0], [-9.567, 5.524, 0.0], [0.0, 0.0, 47.764]], "sites_fractional": [["Ga", 0.9991, 0.4938, 0.59], ["Ga", 0.17, 0.8266, 0.5852], ["Ga", 0.0041, 0.9951, 0.5856], ["Ga", 0.1688, 0.3312, 0.5849], ["Ga", 0.3358, 0.6624, 0.5883], ["Ga", 0.3373, 0.1631, 0.5868], ["Ga", 0.5042, 0.4996, 0.586], ["Ga", 0.6683, 0.8276, 0.5894], ["Ga", 0.5012, 0.9929, 0.5866], ["Ga", 0.6668, 0.3269, 0.5914], ["Ga", 0.8372, 0.6613, 0.5868], ["Ga", 0.8342, 0.161, 0.5867], ["N", 0.1662, 0.6589, 0.574], ["N", 0.3358, 0.996, 0.5739], ["N", 0.1708, 0.1638, 0.5734], ["N", 0.3356, 0.4988, 0.5734], ["N", 0.5029, 0.8283, 0.5739], ["N", 0.5043, 0.3301, 0.5749], ["N", 0.6718, 0.6647, 0.5739], ["N", 0.8351, 0.9946, 0.5741], ["N", 0.6662, 0.1617, 0.5752], ["N", 0.8316, 0.4911, 0.5751], ["N", 0.0052, 0.8294, 0.5733], ["N", 0.9997, 0.3294, 0.5739], ["Ga", 0.1664, 0.6646, 0.5331], ["Ga", 0.3338, 0.9997, 0.5326], ["Ga", 0.1673, 0.1663, 0.5325], ["Ga", 0.3339, 0.5007, 0.5327], ["Ga", 0.5005, 0.8323, 0.5332], ["Ga", 0.5016, 0.3332, 0.5335], ["Ga", 0.6677, 0.6672, 0.5331], ["Ga", 0.8328, 0.9989, 0.5332], ["Ga", 0.6666, 0.1668, 0.5335], ["Ga", 0.8328, 0.498, 0.5339], ["Ga", 0.0004, 0.8325, 0.5324], ["Ga", 0.9996, 0.3334, 0.5331], ["N", 0.0, 0.5, 0.5197], ["N", 0.1667, 0.8333, 0.5197], ["N", 0.0, 0.0, 0.5197], ["N", 0.1667, 0.3333, 0.5197], ["N", 0.3333, 0.6667, 0.5197], ["N", 0.3333, 0.1667, 0.5197], ["N", 0.5, 0.5, 0.5197], ["N", 0.6667, 0.8333, 0.5197], ["N", 0.5, 0.0, 0.5197], ["N", 0.6667, 0.3333, 0.5197], ["N", 0.8333, 0.6667, 0.5197], ["N", 0.8333, 0.1667, 0.5197], ["Ga", 0.0, 0.5, 0.4787], ["Ga", 0.1667, 0.8333, 0.4787], ["Ga", 0.0, 0.0, 0.4787], ["Ga", 0.1667, 0.3333, 0.4787], ["Ga", 0.3333, 0.6667, 0.4787], ["Ga", 0.3333, 0.1667, 0.4787], ["Ga", 0.5, 0.5, 0.4787], ["Ga", 0.6667, 0.8333, 0.4787], ["Ga", 0.5, 0.0, 0.4787], ["Ga", 0.6667, 0.3333, 0.4787], ["Ga", 0.8333, 0.6667, 0.4787], ["Ga", 0.8333, 0.1667, 0.4787], ["N", 0.1667, 0.6667, 0.4653], ["N", 0.3333, 1.0, 0.4653], ["N", 0.1667, 0.1667, 0.4653], ["N", 0.3333, 0.5, 0.4653], ["N", 0.5, 0.8333, 0.4653], ["N", 0.5, 0.3333, 0.4653], ["N", 0.6667, 0.6667, 0.4653], ["N", 0.8333, 1.0, 0.4653], ["N", 0.6667, 0.1667, 0.4653], ["N", 0.8333, 0.5, 0.4653], ["N", 0.0, 0.8333, 0.4653], ["N", 1.0, 0.3333, 0.4653], ["Ga", 0.1667, 0.6667, 0.4243], ["Ga", 0.3333, 1.0, 0.4243], ["Ga", 0.1667, 0.1667, 0.4243], ["Ga", 0.3333, 0.5, 0.4243], ["Ga", 0.5, 0.8333, 0.4243], ["Ga", 0.5, 0.3333, 0.4243], ["Ga", 0.6667, 0.6667, 0.4243], ["Ga", 0.8333, 1.0, 0.4243], ["Ga", 0.6667, 0.1667, 0.4243], ["Ga", 0.8333, 0.5, 0.4243], ["Ga", 0.0, 0.8333, 0.4243], ["Ga", 1.0, 0.3333, 0.4243], ["N", 0.0, 0.5, 0.4109], ["N", 0.1667, 0.8333, 0.4109], ["N", 0.0, 0.0, 0.4109], ["N", 0.1667, 0.3333, 0.4109], ["N", 0.3333, 0.6667, 0.4109], ["N", 0.3333, 0.1667, 0.4109], ["N", 0.5, 0.5, 0.4109], ["N", 0.6667, 0.8333, 0.4109], ["N", 0.5, 0.0, 0.4109], ["N", 0.6667, 0.3333, 0.4109], ["N", 0.8333, 0.6667, 0.4109], ["N", 0.8333, 0.1667, 0.4109], ["Ga", 0.0, 0.5, 0.3699], ["Ga", 0.1667, 0.8333, 0.3699], ["Ga", 0.0, 0.0, 0.3699], ["Ga", 0.1667, 0.3333, 0.3699], ["Ga", 0.3333, 0.6667, 0.3699], ["Ga", 0.3333, 0.1667, 0.3699], ["Ga", 0.5, 0.5, 0.3699], ["Ga", 0.6667, 0.8333, 0.3699], ["Ga", 0.5, 0.0, 0.3699], ["Ga", 0.6667, 0.3333, 0.3699], ["Ga", 0.8333, 0.6667, 0.3699], ["Ga", 0.8333, 0.1667, 0.3699], ["N", 0.1667, 0.6667, 0.3565], ["N", 0.3333, 1.0, 0.3565], ["N", 0.1667, 0.1667, 0.3565], ["N", 0.3333, 0.5, 0.3565], ["N", 0.5, 0.8333, 0.3565], ["N", 0.5, 0.3333, 0.3565], ["N", 0.6667, 0.6667, 0.3565], ["N", 0.8333, 1.0, 0.3565], ["N", 0.6667, 0.1667, 0.3565], ["N", 0.8333, 0.5, 0.3565], ["N", 0.0, 0.8333, 0.3565], ["N", 1.0, 0.3333, 0.3565], ["H", 0.3333, 1.0, 0.3352], ["H", 0.1667, 0.1667, 0.3352], ["H", 0.3333, 0.5, 0.3352], ["H", 0.5, 0.8333, 0.3352], ["H", 0.6667, 0.6667, 0.3352], ["H", 0.6667, 0.1667, 0.3352], ["H", 0.8333, 0.5, 0.3352], ["H", 0.0, 0.8333, 0.3352], ["H", 1.0, 0.3333, 0.3352], ["Ga", 0.9884, 0.4891, 0.9975], ["Ga", 0.163, 0.8328, 0.0073], ["Ga", 0.991, 0.9948, 0.9969], ["Ga", 0.165, 0.3295, 0.9975], ["Ga", 0.3306, 0.6637, 0.0068], ["Ga", 0.3304, 0.1714, 0.0009], ["Ga", 0.505, 0.5081, 0.9994], ["Ga", 0.6634, 0.8319, 0.0022], ["Ga", 0.491, 0.9989, 0.0002], ["Ga", 0.6614, 0.3258, 0.0012], ["Ga", 0.8313, 0.6605, 0.0004], ["Ga", 0.8258, 0.1598, 0.9988], ["N", 0.1601, 0.6616, 0.0116], ["N", 0.3271, 0.0012, 0.0146], ["N", 0.1573, 0.1614, 0.0124], ["N", 0.332, 0.4971, 0.0128], ["N", 0.4945, 0.833, 0.0139], ["N", 0.499, 0.3383, 0.0133], ["N", 0.6689, 0.6674, 0.0142], ["N", 0.8304, 0.9965, 0.0138], ["N", 0.6601, 0.1589, 0.0144], ["N", 0.83, 0.4945, 0.014], ["N", 0.9959, 0.8316, 0.0131], ["N", 0.9983, 0.3297, 0.0122], ["Ga", 0.1639, 0.664, 0.0557], ["Ga", 0.3347, 0.0022, 0.0557], ["Ga", 0.1643, 0.1656, 0.0537], ["Ga", 0.333, 0.4968, 0.0549], ["Ga", 0.5014, 0.8354, 0.0554], ["Ga", 0.5007, 0.3345, 0.0544], ["Ga", 0.667, 0.6663, 0.0548], ["Ga", 0.8341, 0.0008, 0.0543], ["Ga", 0.6671, 0.1662, 0.0547], ["Ga", 0.833, 0.4989, 0.0545], ["Ga", 0.9972, 0.834, 0.0549], ["Ga", 0.9996, 0.3322, 0.0534], ["N", 0.0, 0.5, 0.0678], ["N", 0.1667, 0.8333, 0.0678], ["N", 0.0, 0.0, 0.0678], ["N", 0.1667, 0.3333, 0.0678], ["N", 0.3333, 0.6667, 0.0678], ["N", 0.3333, 0.1667, 0.0678], ["N", 0.5, 0.5, 0.0678], ["N", 0.6667, 0.8333, 0.0678], ["N", 0.5, 0.0, 0.0678], ["N", 0.6667, 0.3333, 0.0678], ["N", 0.8333, 0.6667, 0.0678], ["N", 0.8333, 0.1667, 0.0678], ["Ga", 0.0, 0.5, 0.1088], ["Ga", 0.1667, 0.8333, 0.1088], ["Ga", 0.0, 0.0, 0.1088], ["Ga", 0.1667, 0.3333, 0.1088], ["Ga", 0.3333, 0.6667, 0.1088], ["Ga", 0.3333, 0.1667, 0.1088], ["Ga", 0.5, 0.5, 0.1088], ["Ga", 0.6667, 0.8333, 0.1088], ["Ga", 0.5, 0.0, 0.1088], ["Ga", 0.6667, 0.3333, 0.1088], ["Ga", 0.8333, 0.6667, 0.1088], ["Ga", 0.8333, 0.1667, 0.1088], ["N", 0.1667, 0.6667, 0.1222], ["N", 0.3333, 1.0, 0.1222], ["N", 0.1667, 0.1667, 0.1222], ["N", 0.3333, 0.5, 0.1222], ["N", 0.5, 0.8333, 0.1222], ["N", 0.5, 0.3333, 0.1222], ["N", 0.6667, 0.6667, 0.1222], ["N", 0.8333, 1.0, 0.1222], ["N", 0.6667, 0.1667, 0.1222], ["N", 0.8333, 0.5, 0.1222], ["N", 0.0, 0.8333, 0.1222], ["N", 1.0, 0.3333, 0.1222], ["Ga", 0.1667, 0.6667, 0.1631], ["Ga", 0.3333, 1.0, 0.1631], ["Ga", 0.1667, 0.1667, 0.1631], ["Ga", 0.3333, 0.5, 0.1631], ["Ga", 0.5, 0.8333, 0.1631], ["Ga", 0.5, 0.3333, 0.1631], ["Ga", 0.6667, 0.6667, 0.1631], ["Ga", 0.8333, 1.0, 0.1631], ["Ga", 0.6667, 0.1667, 0.1631], ["Ga", 0.8333, 0.5, 0.1631], ["Ga", 0.0, 0.8333, 0.1631], ["Ga", 1.0, 0.3333, 0.1631], ["N", 0.0, 0.5, 0.1765], ["N", 0.1667, 0.8333, 0.1765], ["N", 0.0, 0.0, 0.1765], ["N", 0.1667, 0.3333, 0.1765], ["N", 0.3333, 0.6667, 0.1765], ["N", 0.3333, 0.1667, 0.1765], ["N", 0.5, 0.5, 0.1765], ["N", 0.6667, 0.8333, 0.1765], ["N", 0.5, 0.0, 0.1765], ["N", 0.6667, 0.3333, 0.1765], ["N", 0.8333, 0.6667, 0.1765], ["N", 0.8333, 0.1667, 0.1765], ["Ga", 0.0, 0.5, 0.2175], ["Ga", 0.1667, 0.8333, 0.2175], ["Ga", 0.0, 0.0, 0.2175], ["Ga", 0.1667, 0.3333, 0.2175], ["Ga", 0.3333, 0.6667, 0.2175], ["Ga", 0.3333, 0.1667, 0.2175], ["Ga", 0.5, 0.5, 0.2175], ["Ga", 0.6667, 0.8333, 0.2175], ["Ga", 0.5, 0.0, 0.2175], ["Ga", 0.6667, 0.3333, 0.2175], ["Ga", 0.8333, 0.6667, 0.2175], ["Ga", 0.8333, 0.1667, 0.2175], ["N", 0.1667, 0.6667, 0.2309], ["N", 0.3333, 1.0, 0.2309], ["N", 0.1667, 0.1667, 0.2309], ["N", 0.3333, 0.5, 0.2309], ["N", 0.5, 0.8333, 0.2309], ["N", 0.5, 0.3333, 0.2309], ["N", 0.6667, 0.6667, 0.2309], ["N", 0.8333, 1.0, 0.2309], ["N", 0.6667, 0.1667, 0.2309], ["N", 0.8333, 0.5, 0.2309], ["N", 0.0, 0.8333, 0.2309], ["N", 1.0, 0.3333, 0.2309], ["H", 0.3333, 1.0, 0.2523], ["H", 0.1667, 0.1667, 0.2523], ["H", 0.3333, 0.5, 0.2523], ["H", 0.5, 0.8333, 0.2523], ["H", 0.6667, 0.6667, 0.2523], ["H", 0.6667, 0.1667, 0.2523], ["H", 0.8333, 0.5, 0.2523], ["H", 0.0, 0.8333, 0.2523], ["H", 1.0, 0.3333, 0.2523], ["N", 0.3357, 0.6868, 0.6291], ["Sc", 0.7925, 0.4659, 0.939], ["N", 0.6909, 0.1398, 0.6753], ["Sc", 0.3982, 0.0915, 0.7275], ["O", 0.9192, 0.4448, 0.758], ["O", 0.3223, 0.4711, 0.6704], ["O", 0.1365, 0.7444, 0.7267], ["O", 0.143, 0.6253, 0.6798], ["Sc", 0.5432, 0.2566, 0.8921], ["O", 0.8627, 0.0004, 0.6733], ["O", 0.3576, 0.8724, 0.8475], ["O", 0.7892, 0.1492, 0.7445], ["B", 0.0931, 0.7717, 0.7873], ["O", 0.6374, 0.8096, 0.9638], ["Sc", 0.3014, 0.9477, 0.8789], ["Sc", 0.3075, 0.0382, 0.9367], ["O", 0.8321, 0.1515, 0.6263], ["Sc", 0.8393, 0.8193, 0.647], ["N", 0.6869, 0.6555, 0.6743], ["O", 0.6682, 0.0262, 0.8468], ["O", 0.3508, 0.1268, 0.7673], ["N", 0.5656, 0.2667, 0.7124], ["O", 0.1774, 0.4667, 0.7335], ["O", 0.953, 0.9518, 0.9589], ["Sc", 0.253, 0.4068, 0.8058], ["Sc", 0.921, 0.7856, 0.9313], ["N", 0.0341, 0.1565, 0.7235], ["Sc", 0.2008, 0.3207, 0.7008], ["O", 0.883, 0.9729, 0.8949], ["Sc", 0.3107, 0.8129, 0.6964], ["O", 0.6937, 0.0383, 0.9083], ["B", 0.4626, 0.1482, 0.7833], ["O", 0.6618, 0.3014, 0.9635], ["O", 0.1809, 0.3436, 0.9588], ["O", 0.5057, 0.8037, 0.6823], ["N", 0.5674, 0.703, 0.863], ["N", 0.669, 0.8188, 0.6289], ["Sc", 0.8569, 0.1582, 0.7018], ["B", 0.6176, 0.6909, 0.9485], ["N", 0.317, 0.5696, 0.8382], ["B", 0.4623, 0.3043, 0.7034], ["O", 0.1714, 0.3272, 0.6242], ["O", 0.0203, 0.3029, 0.6719], ["B", 0.5192, 0.7742, 0.7104], ["Sc", 0.0116, 0.2938, 0.7595], ["Sc", 0.6004, 0.572, 0.891], ["O", 0.1624, 0.1485, 0.6704], ["Sc", 0.3844, 0.3596, 0.9351], ["O", 0.1578, 0.9685, 0.7242], ["B", 0.7992, 0.1844, 0.9034], ["Sc", 0.6624, 0.9794, 0.6507], ["N", 0.3529, 0.5905, 0.7713], ["Sc", 0.8343, 0.3217, 0.6522], ["O", 0.629, 0.8457, 0.7269], ["B", 0.4434, 0.6375, 0.8499], ["O", 0.8782, 0.6862, 0.6245], ["O", 0.5949, 0.4164, 0.9196], ["Sc", 0.197, 0.9961, 0.6495], ["Sc", 0.0219, 0.9994, 0.698], ["O", 0.8452, 0.6435, 0.9627], ["O", 0.382, 0.1504, 0.8601], ["Sc", 0.5147, 0.9905, 0.8222], ["O", 0.3343, 0.1918, 0.9634], ["Sc", 0.2873, 0.2762, 0.8705], ["Sc", 0.1912, 0.662, 0.8426], ["Sc", 0.6276, 0.1265, 0.9418], ["O", 0.5222, 0.5569, 0.9603], ["B", 0.073, 0.7346, 0.9025], ["O", 0.6638, 0.2967, 0.6303], ["O", 0.5714, 0.1463, 0.7677], ["Sc", 0.8704, 0.4636, 0.8777], ["B", 0.4328, 0.7228, 0.7812], ["N", 0.7546, 0.2867, 0.9071], ["B", 0.311, 0.576, 0.7427], ["O", 0.4888, 0.4991, 0.6244], ["O", 0.8292, 0.526, 0.6751], ["N", 0.9426, 0.2172, 0.9028], ["N", 0.9986, 0.4903, 0.6296], ["Sc", 0.1896, 0.1428, 0.751], ["Sc", 0.5325, 0.1794, 0.665], ["N", 0.5076, 0.8544, 0.7891], ["O", 0.0494, 0.3786, 0.7985], ["Sc", 0.5126, 0.6506, 0.6521], ["O", 0.3314, 0.1964, 0.9099], ["O", 0.3446, 0.9986, 0.6787], ["B", 0.3417, 0.8187, 0.6288], ["O", 0.9687, 0.463, 0.9592], ["N", 0.9292, 0.6222, 0.9075], ["N", 0.3365, 0.2955, 0.8278], ["O", 0.3413, 0.1584, 0.6262], ["O", 0.3841, 0.6657, 0.7203], ["Sc", 0.9514, 0.4851, 0.802], ["B", 0.6939, 0.4334, 0.8353], ["Sc", 0.7327, 0.2997, 0.7386], ["O", 0.4559, 0.0545, 0.9084], ["O", 0.1604, 0.2614, 0.7756], ["N", 0.6693, 0.4349, 0.8628], ["O", 0.4284, 0.9286, 0.7285], ["B", 0.1197, 0.8468, 0.7401], ["O", 0.0189, 0.9937, 0.6246], ["B", 0.977, 0.1164, 0.89], ["O", 0.0899, 0.1555, 0.8743], ["Sc", 0.348, 0.3326, 0.6442], ["Sc", 0.6878, 0.9115, 0.8734], ["N", 0.1051, 0.6927, 0.8064], ["Sc", 0.9971, 0.3102, 0.9428], ["Sc", 0.595, 0.9725, 0.7525], ["O", 0.9883, 0.492, 0.846], ["O", 0.3942, 0.4497, 0.897], ["O", 0.7436, 0.441, 0.8111], ["N", 0.4649, 0.1527, 0.8129], ["Sc", 0.0377, 0.5343, 0.7186], ["O", 0.4731, 0.33, 0.6744], ["N", 0.6964, 0.727, 0.9232], ["Sc", 0.0081, 0.6581, 0.65], ["O", 0.2145, 0.8292, 0.6273], ["O", 0.0249, 0.8472, 0.6704], ["B", 0.3918, 0.2036, 0.8302], ["O", 0.8805, 0.3552, 0.7075], ["Sc", 0.0074, 0.1567, 0.6437], ["B", 0.748, 0.5801, 0.6751], ["Sc", 0.7986, 0.9673, 0.9366], ["N", 0.3388, 0.2702, 0.7196], ["O", 0.4508, 0.9967, 0.9629], ["N", 0.1383, 0.8675, 0.9177], ["N", 0.0785, 0.8489, 0.7678], ["O", 0.1536, 0.7295, 0.8805], ["N", 0.8137, 0.1371, 0.9598], ["Sc", 0.1709, 0.4975, 0.6494], ["O", 0.4686, 0.9492, 0.6274]]}, "structure_after_r2scan": {"lattice_angstrom": [[9.567, 5.524, 0.0], [-9.567, 5.524, 0.0], [0.0, 0.0, 47.764]], "sites_fractional": [["Ga", 0.0003, 0.4991, 0.59], ["Ga", 0.1705, 0.8308, 0.5857], ["Ga", 0.0045, 0.9997, 0.586], ["Ga", 0.169, 0.3354, 0.5854], ["Ga", 0.3362, 0.6662, 0.5885], ["Ga", 0.3373, 0.1676, 0.5868], ["Ga", 0.5044, 0.5035, 0.5863], ["Ga", 0.6688, 0.8323, 0.5897], ["Ga", 0.5019, 0.9968, 0.5869], ["Ga", 0.6668, 0.3304, 0.5912], ["Ga", 0.8382, 0.6664, 0.5871], ["Ga", 0.8346, 0.1648, 0.5871], ["N", 0.1674, 0.6638, 0.5739], ["N", 0.3366, 0.0001, 0.5739], ["N", 0.1711, 0.1682, 0.5733], ["N", 0.3358, 0.5025, 0.5734], ["N", 0.503, 0.8321, 0.5738], ["N", 0.5047, 0.3343, 0.5747], ["N", 0.6723, 0.6685, 0.574], ["N", 0.836, 0.9989, 0.574], ["N", 0.6666, 0.1651, 0.575], ["N", 0.8318, 0.4955, 0.5752], ["N", 0.0065, 0.8341, 0.5733], ["N", 0.9999, 0.3332, 0.574], ["Ga", 0.1664, 0.6653, 0.5334], ["Ga", 0.3339, 0.0001, 0.5329], ["Ga", 0.1672, 0.1669, 0.5328], ["Ga", 0.3338, 0.5012, 0.5329], ["Ga", 0.5006, 0.8328, 0.5334], ["Ga", 0.5017, 0.3338, 0.5337], ["Ga", 0.6678, 0.6677, 0.5334], ["Ga", 0.8329, 0.9994, 0.5334], ["Ga", 0.6665, 0.167, 0.5337], ["Ga", 0.8329, 0.4987, 0.5342], ["Ga", 0.0007, 0.8333, 0.5327], ["Ga", 0.9996, 0.3338, 0.5333], ["N", 0.0, 0.5, 0.5197], ["N", 0.1667, 0.8333, 0.5197], ["N", 0.0, 0.0, 0.5197], ["N", 0.1667, 0.3333, 0.5197], ["N", 0.3333, 0.6667, 0.5197], ["N", 0.3333, 0.1667, 0.5197], ["N", 0.5, 0.5, 0.5197], ["N", 0.6667, 0.8333, 0.5197], ["N", 0.5, 0.0, 0.5197], ["N", 0.6667, 0.3333, 0.5197], ["N", 0.8333, 0.6667, 0.5197], ["N", 0.8333, 0.1667, 0.5197], ["Ga", 0.0, 0.5, 0.4787], ["Ga", 0.1667, 0.8333, 0.4787], ["Ga", 0.0, 0.0, 0.4787], ["Ga", 0.1667, 0.3333, 0.4787], ["Ga", 0.3333, 0.6667, 0.4787], ["Ga", 0.3333, 0.1667, 0.4787], ["Ga", 0.5, 0.5, 0.4787], ["Ga", 0.6667, 0.8333, 0.4787], ["Ga", 0.5, 0.0, 0.4787], ["Ga", 0.6667, 0.3333, 0.4787], ["Ga", 0.8333, 0.6667, 0.4787], ["Ga", 0.8333, 0.1667, 0.4787], ["N", 0.1667, 0.6667, 0.4653], ["N", 0.3333, 1.0, 0.4653], ["N", 0.1667, 0.1667, 0.4653], ["N", 0.3333, 0.5, 0.4653], ["N", 0.5, 0.8333, 0.4653], ["N", 0.5, 0.3333, 0.4653], ["N", 0.6667, 0.6667, 0.4653], ["N", 0.8333, 1.0, 0.4653], ["N", 0.6667, 0.1667, 0.4653], ["N", 0.8333, 0.5, 0.4653], ["N", 0.0, 0.8333, 0.4653], ["N", 1.0, 0.3333, 0.4653], ["Ga", 0.1667, 0.6667, 0.4243], ["Ga", 0.3333, 1.0, 0.4243], ["Ga", 0.1667, 0.1667, 0.4243], ["Ga", 0.3333, 0.5, 0.4243], ["Ga", 0.5, 0.8333, 0.4243], ["Ga", 0.5, 0.3333, 0.4243], ["Ga", 0.6667, 0.6667, 0.4243], ["Ga", 0.8333, 1.0, 0.4243], ["Ga", 0.6667, 0.1667, 0.4243], ["Ga", 0.8333, 0.5, 0.4243], ["Ga", 0.0, 0.8333, 0.4243], ["Ga", 1.0, 0.3333, 0.4243], ["N", 0.0, 0.5, 0.4109], ["N", 0.1667, 0.8333, 0.4109], ["N", 0.0, 0.0, 0.4109], ["N", 0.1667, 0.3333, 0.4109], ["N", 0.3333, 0.6667, 0.4109], ["N", 0.3333, 0.1667, 0.4109], ["N", 0.5, 0.5, 0.4109], ["N", 0.6667, 0.8333, 0.4109], ["N", 0.5, 0.0, 0.4109], ["N", 0.6667, 0.3333, 0.4109], ["N", 0.8333, 0.6667, 0.4109], ["N", 0.8333, 0.1667, 0.4109], ["Ga", 0.0, 0.5, 0.3699], ["Ga", 0.1667, 0.8333, 0.3699], ["Ga", 0.0, 0.0, 0.3699], ["Ga", 0.1667, 0.3333, 0.3699], ["Ga", 0.3333, 0.6667, 0.3699], ["Ga", 0.3333, 0.1667, 0.3699], ["Ga", 0.5, 0.5, 0.3699], ["Ga", 0.6667, 0.8333, 0.3699], ["Ga", 0.5, 0.0, 0.3699], ["Ga", 0.6667, 0.3333, 0.3699], ["Ga", 0.8333, 0.6667, 0.3699], ["Ga", 0.8333, 0.1667, 0.3699], ["N", 0.1667, 0.6667, 0.3565], ["N", 0.3333, 1.0, 0.3565], ["N", 0.1667, 0.1667, 0.3565], ["N", 0.3333, 0.5, 0.3565], ["N", 0.5, 0.8333, 0.3565], ["N", 0.5, 0.3333, 0.3565], ["N", 0.6667, 0.6667, 0.3565], ["N", 0.8333, 1.0, 0.3565], ["N", 0.6667, 0.1667, 0.3565], ["N", 0.8333, 0.5, 0.3565], ["N", 0.0, 0.8333, 0.3565], ["N", 1.0, 0.3333, 0.3565], ["H", 0.3333, 1.0, 0.3352], ["H", 0.1667, 0.1667, 0.3352], ["H", 0.3333, 0.5, 0.3352], ["H", 0.5, 0.8333, 0.3352], ["H", 0.6667, 0.6667, 0.3352], ["H", 0.6667, 0.1667, 0.3352], ["H", 0.8333, 0.5, 0.3352], ["H", 0.0, 0.8333, 0.3352], ["H", 1.0, 0.3333, 0.3352], ["Ga", 0.9896, 0.492, 0.9974], ["Ga", 0.1648, 0.8361, 0.0063], ["Ga", 0.9925, 0.9982, 0.9968], ["Ga", 0.1658, 0.3326, 0.9971], ["Ga", 0.3324, 0.6663, 0.006], ["Ga", 0.3324, 0.1761, 0.0004], ["Ga", 0.5073, 0.5117, 0.9988], ["Ga", 0.6651, 0.8353, 0.0018], ["Ga", 0.493, 0.0027, 0.9995], ["Ga", 0.6632, 0.3293, 0.0004], ["Ga", 0.8336, 0.6642, 0.0001], ["Ga", 0.8276, 0.1629, 0.998], ["N", 0.162, 0.6645, 0.0118], ["N", 0.3289, 0.0048, 0.0143], ["N", 0.1591, 0.1648, 0.0124], ["N", 0.3341, 0.5001, 0.0127], ["N", 0.4957, 0.836, 0.0137], ["N", 0.5015, 0.3422, 0.0133], ["N", 0.6706, 0.6709, 0.0141], ["N", 0.8314, 0.9995, 0.0137], ["N", 0.6616, 0.1625, 0.0141], ["N", 0.8313, 0.4975, 0.0139], ["N", 0.9979, 0.8347, 0.0133], ["N", 0.9995, 0.3327, 0.0124], ["Ga", 0.164, 0.6643, 0.0551], ["Ga", 0.3347, 0.0026, 0.0551], ["Ga", 0.1644, 0.166, 0.0533], ["Ga", 0.3332, 0.4971, 0.0544], ["Ga", 0.5014, 0.8358, 0.055], ["Ga", 0.5012, 0.3351, 0.054], ["Ga", 0.6672, 0.6666, 0.0545], ["Ga", 0.8342, 0.0013, 0.054], ["Ga", 0.6673, 0.1666, 0.0542], ["Ga", 0.8328, 0.4991, 0.0541], ["Ga", 0.9975, 0.8342, 0.0546], ["Ga", 0.9996, 0.3324, 0.0531], ["N", 0.0, 0.5, 0.0678], ["N", 0.1667, 0.8333, 0.0678], ["N", 0.0, 0.0, 0.0678], ["N", 0.1667, 0.3333, 0.0678], ["N", 0.3333, 0.6667, 0.0678], ["N", 0.3333, 0.1667, 0.0678], ["N", 0.5, 0.5, 0.0678], ["N", 0.6667, 0.8333, 0.0678], ["N", 0.5, 0.0, 0.0678], ["N", 0.6667, 0.3333, 0.0678], ["N", 0.8333, 0.6667, 0.0678], ["N", 0.8333, 0.1667, 0.0678], ["Ga", 0.0, 0.5, 0.1088], ["Ga", 0.1667, 0.8333, 0.1088], ["Ga", 0.0, 0.0, 0.1088], ["Ga", 0.1667, 0.3333, 0.1088], ["Ga", 0.3333, 0.6667, 0.1088], ["Ga", 0.3333, 0.1667, 0.1088], ["Ga", 0.5, 0.5, 0.1088], ["Ga", 0.6667, 0.8333, 0.1088], ["Ga", 0.5, 0.0, 0.1088], ["Ga", 0.6667, 0.3333, 0.1088], ["Ga", 0.8333, 0.6667, 0.1088], ["Ga", 0.8333, 0.1667, 0.1088], ["N", 0.1667, 0.6667, 0.1222], ["N", 0.3333, 1.0, 0.1222], ["N", 0.1667, 0.1667, 0.1222], ["N", 0.3333, 0.5, 0.1222], ["N", 0.5, 0.8333, 0.1222], ["N", 0.5, 0.3333, 0.1222], ["N", 0.6667, 0.6667, 0.1222], ["N", 0.8333, 1.0, 0.1222], ["N", 0.6667, 0.1667, 0.1222], ["N", 0.8333, 0.5, 0.1222], ["N", 0.0, 0.8333, 0.1222], ["N", 1.0, 0.3333, 0.1222], ["Ga", 0.1667, 0.6667, 0.1631], ["Ga", 0.3333, 1.0, 0.1631], ["Ga", 0.1667, 0.1667, 0.1631], ["Ga", 0.3333, 0.5, 0.1631], ["Ga", 0.5, 0.8333, 0.1631], ["Ga", 0.5, 0.3333, 0.1631], ["Ga", 0.6667, 0.6667, 0.1631], ["Ga", 0.8333, 1.0, 0.1631], ["Ga", 0.6667, 0.1667, 0.1631], ["Ga", 0.8333, 0.5, 0.1631], ["Ga", 0.0, 0.8333, 0.1631], ["Ga", 1.0, 0.3333, 0.1631], ["N", 0.0, 0.5, 0.1765], ["N", 0.1667, 0.8333, 0.1765], ["N", 0.0, 0.0, 0.1765], ["N", 0.1667, 0.3333, 0.1765], ["N", 0.3333, 0.6667, 0.1765], ["N", 0.3333, 0.1667, 0.1765], ["N", 0.5, 0.5, 0.1765], ["N", 0.6667, 0.8333, 0.1765], ["N", 0.5, 0.0, 0.1765], ["N", 0.6667, 0.3333, 0.1765], ["N", 0.8333, 0.6667, 0.1765], ["N", 0.8333, 0.1667, 0.1765], ["Ga", 0.0, 0.5, 0.2175], ["Ga", 0.1667, 0.8333, 0.2175], ["Ga", 0.0, 0.0, 0.2175], ["Ga", 0.1667, 0.3333, 0.2175], ["Ga", 0.3333, 0.6667, 0.2175], ["Ga", 0.3333, 0.1667, 0.2175], ["Ga", 0.5, 0.5, 0.2175], ["Ga", 0.6667, 0.8333, 0.2175], ["Ga", 0.5, 0.0, 0.2175], ["Ga", 0.6667, 0.3333, 0.2175], ["Ga", 0.8333, 0.6667, 0.2175], ["Ga", 0.8333, 0.1667, 0.2175], ["N", 0.1667, 0.6667, 0.2309], ["N", 0.3333, 1.0, 0.2309], ["N", 0.1667, 0.1667, 0.2309], ["N", 0.3333, 0.5, 0.2309], ["N", 0.5, 0.8333, 0.2309], ["N", 0.5, 0.3333, 0.2309], ["N", 0.6667, 0.6667, 0.2309], ["N", 0.8333, 1.0, 0.2309], ["N", 0.6667, 0.1667, 0.2309], ["N", 0.8333, 0.5, 0.2309], ["N", 0.0, 0.8333, 0.2309], ["N", 1.0, 0.3333, 0.2309], ["H", 0.3333, 1.0, 0.2523], ["H", 0.1667, 0.1667, 0.2523], ["H", 0.3333, 0.5, 0.2523], ["H", 0.5, 0.8333, 0.2523], ["H", 0.6667, 0.6667, 0.2523], ["H", 0.6667, 0.1667, 0.2523], ["H", 0.8333, 0.5, 0.2523], ["H", 0.0, 0.8333, 0.2523], ["H", 1.0, 0.3333, 0.2523], ["N", 0.3366, 0.6934, 0.6287], ["Sc", 0.7984, 0.4768, 0.9385], ["N", 0.6972, 0.1547, 0.6757], ["Sc", 0.4121, 0.1175, 0.7311], ["O", 0.9263, 0.4689, 0.7583], ["O", 0.3242, 0.4826, 0.6708], ["O", 0.1442, 0.7635, 0.7286], ["O", 0.145, 0.6414, 0.6804], ["Sc", 0.553, 0.2722, 0.8918], ["O", 0.866, 0.0125, 0.6737], ["O", 0.3734, 0.8936, 0.848], ["O", 0.7976, 0.1701, 0.7447], ["B", 0.1115, 0.8078, 0.7879], ["O", 0.6394, 0.8175, 0.9637], ["Sc", 0.3112, 0.9662, 0.8783], ["Sc", 0.3152, 0.0522, 0.9363], ["O", 0.8341, 0.1606, 0.6263], ["Sc", 0.8407, 0.8298, 0.6477], ["N", 0.6866, 0.663, 0.6734], ["O", 0.6869, 0.0445, 0.8455], ["O", 0.3627, 0.1584, 0.7699], ["N", 0.5736, 0.2861, 0.7128], ["O", 0.1838, 0.4818, 0.7345], ["O", 0.9556, 0.959, 0.9592], ["Sc", 0.2641, 0.4274, 0.8056], ["Sc", 0.9289, 0.7966, 0.9312], ["N", 0.0396, 0.1701, 0.7242], ["Sc", 0.2102, 0.3354, 0.7025], ["O", 0.8943, 0.9846, 0.8958], ["Sc", 0.313, 0.8324, 0.6973], ["O", 0.7018, 0.0504, 0.9075], ["B", 0.4751, 0.1729, 0.7845], ["O", 0.6657, 0.3095, 0.9629], ["O", 0.1806, 0.3528, 0.9588], ["O", 0.5079, 0.8168, 0.6822], ["N", 0.5802, 0.7209, 0.8628], ["N", 0.6716, 0.8298, 0.6288], ["Sc", 0.865, 0.1779, 0.7022], ["B", 0.6236, 0.6998, 0.9484], ["N", 0.3286, 0.5894, 0.838], ["B", 0.4659, 0.3184, 0.7041], ["O", 0.171, 0.3369, 0.6244], ["O", 0.0206, 0.3151, 0.6718], ["B", 0.5209, 0.7894, 0.7105], ["Sc", 0.0185, 0.3101, 0.7606], ["Sc", 0.6114, 0.5881, 0.8902], ["O", 0.1658, 0.1612, 0.6706], ["Sc", 0.3967, 0.3735, 0.934], ["O", 0.1731, 0.9892, 0.7234], ["B", 0.808, 0.1963, 0.9029], ["Sc", 0.6656, 0.9891, 0.6523], ["N", 0.3638, 0.6082, 0.7715], ["Sc", 0.8358, 0.3325, 0.6516], ["O", 0.6322, 0.8616, 0.7266], ["B", 0.4547, 0.6553, 0.8499], ["O", 0.8828, 0.7003, 0.6243], ["O", 0.6031, 0.4293, 0.9195], ["Sc", 0.2001, 0.0067, 0.6498], ["Sc", 0.0285, 0.014, 0.6985], ["O", 0.8512, 0.6522, 0.9626], ["O", 0.393, 0.1688, 0.8602], ["Sc", 0.5282, 0.009, 0.822], ["O", 0.3402, 0.2044, 0.9633], ["Sc", 0.2953, 0.293, 0.8699], ["Sc", 0.2052, 0.6849, 0.8423], ["Sc", 0.6323, 0.1349, 0.9407], ["O", 0.5277, 0.5649, 0.9602], ["B", 0.083, 0.7502, 0.9026], ["O", 0.6629, 0.3022, 0.6298], ["O", 0.5761, 0.1645, 0.7672], ["Sc", 0.8836, 0.4797, 0.8772], ["B", 0.4434, 0.741, 0.7815], ["N", 0.765, 0.2998, 0.907], ["B", 0.3172, 0.5931, 0.7433], ["O", 0.4857, 0.5067, 0.6242], ["O", 0.8227, 0.5277, 0.673], ["N", 0.9514, 0.2297, 0.9021], ["N", 0.002, 0.5025, 0.6294], ["Sc", 0.1897, 0.1496, 0.7534], ["Sc", 0.5375, 0.1935, 0.6666], ["N", 0.5169, 0.874, 0.7888], ["O", 0.0655, 0.4102, 0.7981], ["Sc", 0.5125, 0.6593, 0.652], ["O", 0.339, 0.2091, 0.9094], ["O", 0.3495, 0.0091, 0.6767], ["B", 0.3434, 0.8258, 0.6287], ["O", 0.9721, 0.4718, 0.9594], ["N", 0.9393, 0.6357, 0.9076], ["N", 0.3498, 0.3147, 0.8281], ["O", 0.3387, 0.1683, 0.6257], ["O", 0.3858, 0.6832, 0.7206], ["Sc", 0.9642, 0.5141, 0.8017], ["B", 0.708, 0.4598, 0.8354], ["Sc", 0.7425, 0.322, 0.7388], ["O", 0.466, 0.0703, 0.9083], ["O", 0.1611, 0.2722, 0.7771], ["N", 0.683, 0.4537, 0.8632], ["O", 0.4382, 0.9513, 0.7281], ["B", 0.1345, 0.8723, 0.7406], ["O", 0.0195, 0.0043, 0.6247], ["B", 0.9867, 0.1283, 0.89], ["O", 0.0961, 0.1666, 0.8734], ["Sc", 0.3463, 0.3407, 0.645], ["Sc", 0.7036, 0.9296, 0.8721], ["N", 0.1213, 0.7228, 0.806], ["Sc", 0.0002, 0.3208, 0.942], ["Sc", 0.604, 0.9906, 0.7521], ["O", 0.0011, 0.5168, 0.8453], ["O", 0.4058, 0.4647, 0.8966], ["O", 0.7569, 0.4743, 0.811], ["N", 0.4839, 0.1766, 0.814], ["Sc", 0.0465, 0.5527, 0.7204], ["O", 0.4716, 0.3393, 0.6749], ["N", 0.7043, 0.7377, 0.9235], ["Sc", 0.0087, 0.6689, 0.6507], ["O", 0.2155, 0.8369, 0.6269], ["O", 0.0271, 0.8583, 0.6707], ["B", 0.4064, 0.2242, 0.8307], ["O", 0.8904, 0.3761, 0.7083], ["Sc", 0.0089, 0.1675, 0.6445], ["B", 0.7422, 0.5826, 0.6739], ["Sc", 0.8017, 0.9732, 0.936], ["N", 0.3431, 0.2822, 0.7206], ["O", 0.4561, 0.0049, 0.9625], ["N", 0.1459, 0.881, 0.9185], ["N", 0.0999, 0.8885, 0.7683], ["O", 0.1625, 0.7503, 0.88], ["N", 0.8188, 0.1457, 0.9592], ["Sc", 0.1714, 0.5092, 0.6508], ["O", 0.4704, 0.9551, 0.627]]}, "definitions": "The barrier for holes is the channel's valence edge less the insulator's, and that for electrons is the insulator's conduction edge less the channel's. By our own rule, the glass's valence edge passes over one filled level for every 20 anions, which in oxides usually puts it 0.2 to 0.7 eV under the highest, and with nitrogen can put it further. Its conduction edge passes over up to as many empty levels that are spread over fewer than ten atoms.", "run_times": ["r²SCAN and HSE06 on the channel's crystal (4 atoms): 11 s on 16 vCPUs (Intel Xeon).", "melt, quench and vibrations of the glass with PET-MAD, 6 runs (115 atoms): 2,608 to 4,365 s each on 4 vCPUs (AMD EPYC).", "r²SCAN relaxation of the glass in the DFT code, 6 runs (115 atoms): 144 to 782 s each on 16 vCPUs (AMD EPYC, Intel Xeon).", "levels of the glass in the DFT code, once with HSE06 and twice with dielectric-dependent PBE0, 6 runs (115 atoms): 249 to 501 s each on 16 vCPUs (AMD EPYC, Intel Xeon).", "melt and quench of the insulator on the channel with PET-MAD, 10 runs (298 atoms): 774 to 1,953 s each on 16 vCPUs (AMD EPYC, Intel Xeon).", "r²SCAN relaxation of the stack in the DFT code, 10 runs (388 atoms): 407 to 899 s each on 16 vCPUs (AMD EPYC, Intel Xeon)."]}